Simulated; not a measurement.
{"formula": "Y3RhZn8", "space_group": "R3m", "property": "plasma frequency and Fermi velocity", "method": {"name": "r²SCAN", "program": "The DFT code and BoltzTraP2 26.3.1", "known_error": "In our tests on 28 metals, its plasma frequencies missed the measured ones by 13% in the median and were mostly too high, most of all in the magnets Fe and FeSn, at 1.7 and 2.6 times the measured."}, "notes": ["BoltzTraP2 interpolated the bands from 290 irreducible k-points. The sums over the Fermi surface are at 300 K, without spin–orbit coupling. The plasma frequency is Drude's, unscreened. All electrons are taken to have one mean free path λ, which isn't calculated. Correlations that make electrons heavier are left out."], "values": {"plasma_frequency_eV": 2.72, "rms_fermi_velocity_1e5_m_per_s": 3.44, "resistivity_times_mean_free_path_1e-16_ohm_m2": 24.9, "lowest_plasma_frequency_eV": 1.76, "highest_plasma_frequency_eV": 3.1, "resistivity_times_mean_free_path_along_best_axis_1e-16_ohm_m2": 19.7, "resistivity_times_mean_free_path_along_worst_axis_1e-16_ohm_m2": 53.8}, "structure": {"cell": {"a": 5.221, "c": 26.534}, "sites": [["Y", "3a", 0, 0, 0], ["Y", "3a", 0, 0, 0.126], ["Y", "3a", 0, 0, 0.5163], ["Rh", "3a", 0, 0, 0.6213], ["Zn", "3a", 0, 0, 0.3163], ["Zn", "3a", 0, 0, 0.8195], ["Zn", "9b", 0.1676, 0.8324, 0.9039], ["Zn", "9b", 0.1686, 0.8314, 0.3978]], "relaxed_in": "r²SCAN", "starting_structure": "a calculated one from the Alexandria database"}, "ground_state": {"method": "r²SCAN", "program": "dft", "energy_above_hull_meV_per_atom": 91, "magnetic_order": "none"}, "notes_on_the_results": {"notes": ["The plasma frequency is 3.10 eV in the ab plane and 1.76 along c, with a root mean square of 2.72. On their own k-mesh, these sums have 0.42 states per eV and atom at the Fermi level.", "The resistivity times λ is 19.7 × 10⁻¹⁶ Ω m² in the ab plane and 53.8 along c, with a harmonic mean of 24.9."]}, "run_times": {"this_property": ["r²SCAN single point with band energies (12 atoms, 256 k-points, bands at 48 k-points): 30 s on 4 vCPUs (Intel Xeon).", "r²SCAN single point with band energies, 4 runs (12 atoms, 256 k-points): from 17 s to 23 s (both of those: bands at 320 k-points) on 16 vCPUs, summing to 79 s.", "BoltzTraP2, band interpolation and Boltzmann transport, 3 runs (12 atoms, 6 bands): from 3 s (290 irreducible k-points) to 5 s (48 irreducible k-points) on 4 vCPUs (Intel Xeon), summing to 12 s.", "Together these used 24 vCPU-minutes."]}}